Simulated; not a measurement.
{"formula": "V4Zn5", "space_group": "I4/mmm", "property": "electric field gradients and quadrupole couplings", "method": {"name": "r²SCAN", "program": "dft", "known_error": "In our tests on 74 crystals, none a known magnet or with a U, 83 quadrupole couplings lay typically 10% from the measured ones, but small ones can be far off, and in four salts with nearly degenerate d orbitals Fe's Mössbauer splittings were mostly 1.6 to 3 times too large."}, "notes": ["The gradients are for atoms at rest. Vzz is the tensor's principal value of largest size. A coupling is the size of eQVzz/h, for the isotope's tabulated quadrupole moment Q (Stone, IAEA, INDC(NDS)-0833, 2021). A site's number counts its element's sites in the structure's order.", "The gradients are those of the magnetic state, whose order, uneven filling of the orbitals or slight distortion can give a site a gradient or an asymmetry that the structure's symmetry forbids. Where it makes a site's atoms differ, the largest is given. An NQR line leaves out the hyperfine field of that order, which would split it."], "caution": "Some of these results are doubtful; see the notes after them.", "structure": {"cell": {"a": 8.728, "c": 3.244}, "sites": [["V", "8i", 0.3421, 0, 0], ["Zn", "2a", 0, 0, 0], ["Zn", "8h", 0.3304, 0.3304, 0]], "relaxed_in": "r²SCAN", "starting_structure": "a calculated one from the Materials Project"}, "values": {"sites": {"V": {"Vzz_1e21_V_per_m2": -2.54, "asymmetry": 0.25, "Vzz_axis": "along c", "isotope": "51V", "quadrupole_coupling_size_MHz": 3.2, "highest_NQR_line_MHz": 0.68}, "Zn1": {"Vzz_1e21_V_per_m2": 5.55, "asymmetry": 0.0, "isotope": "67Zn", "quadrupole_coupling_size_MHz": 16.4, "highest_NQR_line_MHz": 4.91}, "Zn2": {"Vzz_1e21_V_per_m2": -3.87, "asymmetry": 0.19, "isotope": "67Zn", "quadrupole_coupling_size_MHz": 11.4, "highest_NQR_line_MHz": 3.4}}}, "ground_state": {"method": "r²SCAN", "program": "dft", "energy_above_hull_meV_per_atom": 39, "magnetic_order": "antiferromagnetic"}, "notes_on_the_results": {"notes": ["By Löwdin's projections, V's d orbitals hold 4.16 electrons, and dxy + dx²−y² − (dxz + dyz)/2 − dz² is −0.05, with z along the axis of Vzz. These counts move charge from anions to cations, so they compare only between sites with like neighbours, and to about 0.03 electron. A positive imbalance makes Vzz more positive, but uneven p orbitals, which aren't counted, often outweigh it.", "At Zn1 and Zn2, a coarser mesh of k-points may change the gradient by up to a quarter, or by 0.04 × 10²¹ V/m² where it is small.", "The remaining notes are on the crystal's structure and ground state.", "DFT often gives a metal weak moments that the real one lacks, so this one's may not be real."]}, "run_times": {"this_property": ["r²SCAN single point with electric field gradients, 2 runs (9 atoms, spin-polarised): 45 s (1,536 k-points) and 69 s (3,993 k-points) on 16 vCPUs (AMD EPYC).", "r²SCAN single point (9 atoms, 768 k-points, spin-polarised): 18 s on 16 vCPUs (AMD EPYC).", "Together these used 35 vCPU-minutes."]}}